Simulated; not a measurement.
{"material": "amorphous SiO₂/largely crystalline HfO₂ with an oxide layer of Pa", "family": "dipole layers between amorphous silica and largely crystalline hafnia", "design": {"dopant": "Pa", "codopant": null, "share": 50}, "added_cations_1e14_per_cm2": {"Pa": 7.26}, "method": "Learned potentials made this structure. NEP89 quenched the two films, and PET-MAD relaxed them, and then, with every mass set to 25 u, melted the middle of the stack at 5000 K, held it at 3200 K for 4.5 ps, cooled it to 1400 K in 9 ps and then to 100 K, and relaxed it. r²SCAN at 500 eV (PAW, Γ point, dipole correction) then relaxed it for up to 12 steps, towards 0.12 eV/Å. Atoms tagged 0 stayed where the potentials put them, and those tagged 2 moved as one body. The undoped stacks' and crystalline oxides' values were calculated beforehand in the DFT code, with the same PAW files. A threshold shift is the vacuum step of a blank, which is the same stack with a layer of HfO₂, less this stack's.", "check_against_measurements": "This method missed its check: for six elements, differences between mean shifts were 0.32 V off, where 0.25 was allowed and predicting no change gives 0.44. That supports a large change's direction, and not its size. The other quantities are unchecked. No measured shift was compared for Pa.", "limits": "There is no silicon channel, gate metal or fixed charge, and the layer was put at the interface by hand. The potentials have no explicit long-range electrostatics. PET-MAD's energies favour large dipoles more than r²SCAN's do, so it probably exaggerates differences between layers. The slab's free faces can set its gap. The melt's height is fixed by an assumed volume for each oxide, which the added thickness mostly repeats.", "note": "This is one small glass. Its step scatters from glass to glass by 0.6 to 1.2 V, depending on the layer, so only the mean of many is a prediction. A state's shares are as the DFT code divides it among the atoms, and another division would give other shares.", "zero_of_the_shifts": "The blank only adds HfO₂ to HfO₂, which should shift nothing, yet its vacuum step lies 0.26 ± 0.05 V from that of the stack with no layer, for an unknown cause. So the zero of these shifts is unsure by about that much, and those from the blank were mostly more negative than the measured ones.", "threshold_shift_of_all_cells_V": {"mean": -0.263, "standard_error": 0.056, "cells": 127, "mean_from_the_stack_with_no_layer": 0.001}, "r2SCAN": {"vacuum_step_hafnia_less_silica_eV": -1.052, "slab_gap_eV": 2.739, "highest_filled_state_shares": {"O": 0.95, "Si": 0.0, "Hf": 0.05, "Pa": 0.0}, "lowest_empty_state_shares": {"O": 0.12, "Si": 0.0, "Hf": 0.01, "Pa": 0.87}, "threshold_shift_V": -0.777, "largest_force_left_eV_per_angstrom": 0.362, "dopants": {"Pa": {"effective_coordination_number": 5.98, "oxygen_bond_angstrom": 2.221, "share_of_its_oxygens_on_Si": 0.31, "share_of_its_oxygens_on_Hf": 0.47}}, "Si_O_Si_bridges": 43, "oxygens_on_one_Si": 10, "O_O_bonds": 0}, "structure_from_the_learned_potentials": {"cell_angstrom": [10.5, 10.5, 30.0], "elements": "O O Si O O Si O O O O Si Si O Si O O Si Si Si O Si O O O Si Si O O O O Si Si O O O O Si O O O O O Si O Si Si O Si O O O O Si O O O O O O O O Si O Si Si Si O O Si O O O O O Hf O O O O O O Hf Hf Hf Hf O Hf Hf O O O O O O O Hf O Hf O O O O O O Hf O Hf Hf O O Hf O Hf O O O O O Hf Hf Hf O O Hf O O O Hf O O O Hf Hf O O Hf O O O O Hf Hf O O O O Pa O O Pa O Pa O O O O Pa Pa Pa O O Pa O O O O Pa O O O O O", "tags": "1001110011011110011100101001010001101000000101000011000101100111111101012112212121111221111122222121122112221122212211111111222211122122121122221111111111111111111111111111", "positions_angstrom": [[7.937, 3.288, 13.516], [4.109, 6.675, 7.518], [1.584, 4.051, 8.042], [8.19, 7.31, 10.916], [6.961, 4.901, 11.299], [10.433, 4.273, 10.523], [2.352, 7.379, 5.765], [8.678, 5.124, 7.659], [5.589, 6.818, 11.22], [9.115, 3.625, 9.773], [1.629, 8.667, 6.486], [7.102, 6.476, 11.802], [4.867, 2.279, 11.886], [1.41, 8.905, 9.638], [6.484, 0.23, 12.124], [1.655, 8.47, 8.112], [7.398, 9.168, 8.575], [7.712, 3.649, 15.096], [7.957, 0.016, 11.498], [2.618, 3.515, 12.476], [3.836, 0.393, 6.343], [2.869, 3.189, 7.574], [0.723, 2.046, 17.622], [0.127, 3.354, 7.877], [1.66, 7.738, 12.377], [7.943, 5.652, 6.295], [7.91, 9.407, 5.475], [10.297, 9.498, 15.3], [6.96, 10.434, 7.654], [2.154, 8.101, 10.853], [5.672, 6.67, 7.938], [6.789, 10.482, 6.034], [5.194, 10.15, 5.793], [1.91, 10.448, 9.617], [1.476, 9.178, 17.464], [5.534, 3.272, 6.7], [9.791, 7.35, 10.864], [0.074, 8.82, 5.998], [6.182, 8.06, 8.634], [6.534, 6.389, 6.607], [7.602, 4.289, 5.422], [2.514, 9.981, 6.091], [3.943, 3.288, 6.344], [4.369, 0.034, 10.564], [9.007, 8.393, 6.2], [4.95, 0.663, 11.957], [3.984, 0.674, 7.949], [2.973, 6.073, 6.512], [8.116, 2.613, 7.325], [3.692, 1.853, 5.59], [10.23, 3.61, 12.013], [1.384, 4.163, 9.719], [9.042, 3.619, 8.173], [3.614, 4.779, 5.69], [7.008, 1.477, 5.389], [4.303, 0.222, 13.374], [8.846, 6.849, 5.648], [10.278, 5.881, 10.479], [3.607, 2.989, 15.099], [8.65, 8.45, 7.799], [5.913, 5.393, 8.906], [3.348, 0.713, 9.48], [8.672, 1.483, 11.56], [9.167, 2.536, 12.708], [3.623, 3.132, 11.281], [5.584, 5.319, 10.493], [7.86, 5.023, 18.183], [4.238, 4.501, 10.68], [7.038, 2.917, 6.159], [7.788, 9.868, 10.001], [1.665, 5.462, 7.264], [3.081, 2.2, 10.058], [0.489, 5.991, 24.604], [0.86, 0.147, 19.936], [8.241, 4.411, 20.199], [8.129, 7.732, 22.596], [5.409, 0.737, 22.791], [2.195, 6.968, 15.63], [8.174, 2.48, 24.55], [9.414, 9.121, 20.887], [0.484, 2.491, 24.61], [3.219, 7.606, 20.453], [0.891, 4.596, 20.453], [6.529, 2.596, 17.927], [4.469, 4.129, 20.006], [0.482, 9.494, 24.611], [6.882, 4.232, 24.177], [4.718, 9.744, 18.563], [3.663, 7.935, 18.526], [3.88, 9.539, 20.739], [9.884, 1.683, 13.903], [1.396, 2.629, 20.381], [8.129, 4.23, 22.592], [8.174, 9.477, 24.556], [5.408, 4.237, 22.787], [1.631, 7.742, 24.182], [0.159, 0.739, 22.794], [0.122, 8.857, 19.192], [2.879, 7.748, 22.595], [6.369, 3.528, 19.83], [4.433, 3.302, 18.115], [8.129, 0.729, 22.598], [5.408, 7.74, 22.789], [3.411, 0.803, 18.78], [10.114, 1.804, 19.332], [0.157, 7.742, 22.795], [4.293, 2.488, 23.076], [6.88, 7.732, 24.18], [3.926, 0.268, 16.394], [10.175, 4.116, 19.032], [1.629, 0.742, 24.185], [8.178, 5.976, 24.55], [9.545, 2.486, 23.079], [7.16, 6.068, 20.555], [5.732, 2.485, 24.604], [2.925, 9.493, 24.555], [4.622, 5.587, 14.07], [7.92, 0.075, 15.94], [2.579, 0.976, 20.55], [2.464, 6.192, 17.446], [7.705, 9.37, 17.655], [5.795, 8.92, 16.954], [6.633, 8.866, 14.305], [7.782, 7.891, 20.523], [2.88, 4.24, 22.591], [2.93, 5.992, 24.546], [2.927, 2.495, 24.553], [9.547, 5.986, 23.078], [8.797, 7.903, 18.726], [8.711, 9.557, 12.564], [6.181, 0.673, 18.05], [9.543, 9.489, 23.082], [6.878, 0.732, 24.182], [4.024, 2.485, 20.961], [5.736, 5.986, 24.601], [4.297, 5.989, 23.073], [9.92, 6.518, 15.042], [0.159, 4.237, 22.793], [6.669, 2.644, 15.868], [8.398, 2.318, 18.4], [1.634, 4.239, 24.18], [4.292, 9.489, 23.08], [5.732, 9.485, 24.608], [2.88, 0.746, 22.598], [4.522, 6.024, 16.855], [2.545, 5.133, 19.366], [9.881, 1.144, 15.944], [4.24, 8.502, 15.042], [9.298, 2.692, 20.972], [9.262, 5.723, 16.916], [1.536, 1.006, 15.492], [5.55, 10.391, 15.089], [4.327, 5.985, 20.963], [2.177, 6.301, 12.848], [1.924, 8.924, 13.42], [2.013, 4.441, 16.493], [8.885, 8.212, 14.237], [2.73, 4.784, 14.215], [2.074, 9.169, 15.53], [9.746, 5.744, 20.978], [7.257, 5.17, 15.497], [2.784, 2.286, 16.852], [1.33, 7.592, 20.174], [7.472, 6.703, 13.333], [0.49, 6.604, 17.8], [10.34, 8.572, 9.947], [5.665, 6.879, 15.438], [6.49, 9.044, 19.494], [9.461, 10.439, 18.138], [9.187, 3.516, 15.852], [7.976, 7.747, 16.296], [10.486, 7.592, 12.34]]}, "structure_after_r2SCAN": {"cell_angstrom": [10.5, 10.5, 30.0], "elements": "O O Si O O Si O O O O Si Si O Si O O Si Si Si O Si O O O Si Si O O O O Si Si O O O O Si O O O O O Si O Si Si O Si O O O O Si O O O O O O O O Si O Si Si Si O O Si O O O O O Hf O O O O O O Hf Hf Hf Hf O Hf Hf O O O O O O O Hf O Hf O O O O O O Hf O Hf Hf O O Hf O Hf O O O O O Hf Hf Hf O O Hf O O O Hf O O O Hf Hf O O Hf O O O O Hf Hf O O O O Pa O O Pa O Pa O O O O Pa Pa Pa O O Pa O O O O Pa O O O O O", "tags": "1001110011011110011100101001010001101000000101000011000101100111111101012112212121111221111122222121122112221122212211111111222211122122121122221111111111111111111111111111", "positions_angstrom": [[8.216, 3.077, 13.301], [4.109, 6.675, 7.518], [1.584, 4.051, 8.042], [8.348, 7.253, 10.901], [7.096, 4.827, 11.232], [10.532, 4.214, 10.454], [2.352, 7.379, 5.765], [8.678, 5.124, 7.659], [5.77, 6.779, 11.25], [9.155, 3.6, 9.774], [1.629, 8.667, 6.486], [7.289, 6.374, 11.769], [5.157, 2.225, 11.83], [1.542, 8.831, 9.652], [6.792, 0.214, 12.187], [1.655, 8.47, 8.112], [7.398, 9.168, 8.575], [8.022, 3.389, 14.878], [8.214, -0.091, 11.45], [2.915, 3.361, 12.63], [3.836, 0.393, 6.343], [2.869, 3.189, 7.574], [1.144, 1.846, 17.398], [0.127, 3.354, 7.877], [1.922, 7.464, 12.215], [7.943, 5.652, 6.295], [7.91, 9.407, 5.475], [10.792, 9.262, 15.11], [6.96, 10.434, 7.654], [2.31, 7.816, 10.668], [5.672, 6.67, 7.938], [6.789, 10.482, 6.034], [5.194, 10.15, 5.793], [2.13, 10.329, 9.765], [2.093, 8.461, 17.268], [5.534, 3.272, 6.7], [9.945, 7.278, 10.817], [0.074, 8.82, 5.998], [6.182, 8.06, 8.634], [6.534, 6.389, 6.607], [7.602, 4.289, 5.422], [2.514, 9.981, 6.091], [3.943, 3.288, 6.344], [4.666, 0.006, 10.512], [9.007, 8.393, 6.2], [5.244, 0.618, 11.912], [3.984, 0.674, 7.949], [2.973, 6.073, 6.512], [8.116, 2.613, 7.325], [3.692, 1.853, 5.59], [10.472, 3.504, 11.918], [1.486, 4.092, 9.697], [9.042, 3.619, 8.173], [3.614, 4.779, 5.69], [7.008, 1.477, 5.389], [4.61, 0.127, 13.324], [8.846, 6.849, 5.648], [10.378, 5.822, 10.34], [4.134, 2.812, 15.073], [8.65, 8.45, 7.799], [5.913, 5.393, 8.906], [3.514, 0.658, 9.531], [9.013, 1.321, 11.396], [9.492, 2.358, 12.559], [3.827, 3.045, 11.348], [5.684, 5.288, 10.508], [8.162, 4.5, 17.927], [4.363, 4.442, 10.73], [7.038, 2.917, 6.159], [7.855, 9.802, 9.991], [1.665, 5.462, 7.264], [3.225, 2.124, 10.145], [0.978, 5.757, 24.325], [1.354, -0.152, 19.623], [8.696, 4.171, 20.019], [8.619, 7.498, 22.316], [5.898, 0.503, 22.511], [2.49, 6.819, 15.328], [8.663, 2.247, 24.271], [9.909, 8.85, 20.59], [0.973, 2.257, 24.33], [3.752, 7.383, 20.214], [1.365, 4.407, 20.05], [7.074, 2.385, 17.711], [5.012, 3.884, 19.746], [0.971, 9.26, 24.331], [7.371, 3.998, 23.898], [5.15, 9.571, 18.288], [4.288, 7.632, 18.305], [4.345, 9.347, 20.431], [10.204, 1.486, 13.745], [1.827, 2.404, 20.092], [8.619, 3.996, 22.313], [8.663, 9.243, 24.276], [5.898, 4.003, 22.508], [2.121, 7.508, 23.902], [0.648, 0.505, 22.514], [0.577, 8.534, 18.911], [3.368, 7.514, 22.315], [6.9, 3.141, 19.681], [5.013, 3.096, 17.877], [8.618, 0.495, 22.318], [5.898, 7.506, 22.51], [3.845, 0.652, 18.512], [10.574, 1.504, 19.11], [0.646, 7.508, 22.515], [4.783, 2.254, 22.797], [7.369, 7.498, 23.901], [4.32, 0.003, 16.213], [10.519, 3.84, 18.778], [2.119, 0.508, 23.905], [8.668, 5.742, 24.271], [10.034, 2.252, 22.8], [7.593, 5.832, 20.263], [6.222, 2.251, 24.325], [3.414, 9.259, 24.276], [5.123, 5.533, 13.721], [8.411, -0.298, 15.64], [3.027, 0.767, 20.297], [2.777, 6.335, 17.293], [8.144, 9.096, 17.425], [6.228, 8.713, 16.676], [6.99, 8.662, 14.128], [8.226, 7.65, 20.267], [3.369, 4.006, 22.312], [3.419, 5.758, 24.266], [3.416, 2.261, 24.274], [10.036, 5.752, 22.799], [9.215, 7.598, 18.474], [9.007, 9.425, 12.46], [6.626, 0.44, 17.742], [10.032, 9.255, 22.802], [7.368, 0.498, 23.902], [4.476, 2.261, 20.678], [6.225, 5.752, 24.322], [4.786, 5.755, 22.794], [10.19, 6.298, 14.876], [0.648, 4.003, 22.514], [7.074, 2.272, 15.614], [8.954, 1.798, 17.931], [2.124, 4.005, 23.9], [4.782, 9.255, 22.801], [6.221, 9.251, 24.329], [3.369, 0.512, 22.319], [4.616, 5.792, 16.285], [3.04, 4.854, 18.976], [10.287, 0.942, 15.787], [4.62, 8.339, 14.814], [9.7, 2.387, 20.687], [9.555, 5.426, 16.684], [1.931, 0.766, 15.367], [5.986, 10.234, 14.931], [4.802, 5.744, 20.682], [2.473, 6.062, 12.701], [2.25, 8.717, 13.161], [2.37, 4.266, 16.23], [9.262, 8.09, 14.128], [3.245, 4.779, 14.261], [2.552, 9.005, 15.228], [10.226, 5.52, 20.7], [7.534, 4.876, 15.321], [3.22, 2.158, 16.696], [1.89, 7.216, 19.779], [7.786, 6.53, 13.288], [0.763, 6.2, 17.613], [10.467, 8.582, 10.011], [6.087, 6.71, 15.159], [6.96, 8.831, 19.221], [10.024, 10.035, 17.78], [9.507, 3.296, 15.62], [8.312, 7.417, 16.119], [10.725, 7.38, 12.281]]}, "run_times": ["melt and quench of 2 cells with the learned potential PET-MAD, 64 runs (172 atoms): 2,159 to 5,336 s each on 4 vCPUs (AMD EPYC, Intel Xeon).", "r²SCAN relaxation, 128 runs (172 atoms): 265 to 5,356 s each on 16 vCPUs (AMD EPYC, Intel Xeon).", "HSE06 single point, 4 runs (172 atoms): 489 to 1,378 s each on 16 vCPUs (AMD EPYC, Intel Xeon)."]}